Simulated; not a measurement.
{"formula": "IrPdAs", "space_group": "P4/nmm", "property": "band gap", "method": {"name": "HSE06, without phonons or spin–orbit coupling, but for the values that name the coupling", "program": "dft", "known_error": "In our tests HSE06 closed several narrow gaps, of up to 0.3 eV, and an optical one of 0.75 eV. A zero can also be false where the real crystal has a lower symmetry."}, "values": {"band_gap_eV": 0.0, "band_gap_with_spin_orbit_eV": 0.0}, "structure": {"origin_choice": 2, "cell": {"a": 3.946, "c": 6.147}, "sites": [["Ir", "2a", 0.75, 0.25, 0], ["Pd", "2c", 0.25, 0.25, 0.3702], ["As", "2c", 0.25, 0.25, 0.7586]], "relaxed_in": "r²SCAN", "starting_structure": "a calculated one from the Alexandria database"}, "ground_state": {"method": "r²SCAN", "program": "dft", "energy_above_hull_meV_per_atom": 74, "band_gap_eV": 0.0, "band_gap_with_spin_orbit_eV": 0.0, "magnetic_order": "none"}, "notes_on_the_results": {"notes": ["When HSE06 is made self-consistent with spin–orbit coupling, there is still no gap."]}, "run_times": {"this_property": ["HSE06 single point with band energies (6 atoms, 245 k-points, bands at 6 k-points): 19 s on 16 vCPUs (AMD EPYC).", "r²SCAN+SOC single point with band energies (6 atoms, 294 k-points, with a search for the band edges over many further k-points): 12 s on 16 vCPUs (AMD EPYC).", "HSE06+SOC single point with band energies (6 atoms, 245 k-points, bands at 3 k-points): 2.4 min on 16 vCPUs (AMD EPYC).", "Together these used 47 vCPU-minutes."]}}